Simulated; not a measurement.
{"formula": "CaH2P2O7", "space_group": "C2/c", "property": "point defect", "of": {"defect": "S on O's site", "site": ["O", "4e", 0, 0.5252, 0.25]}, "method": {"name": "r²SCAN supercell at one k-point, searched from several starting structures in PBEsol, corrected for its size, and set against HSE06's band edges", "program": "VASP 6.6.1, with our DFT code for the band edges and the permittivity, and pydefect 0.10.1 for the correction"}, "notes": ["The remaining notes are on the crystal's structure and ground state.", "The gap in r²SCAN is typically 20 to 30% too narrow, by our tests."], "caution": "Some of these results are doubtful; see the notes after them.", "values": {"host_band_gap_eV": 7.7, "stable_charges": [2, 1, 0], "further_charges_may_be_stable": true, "transition_levels": [{"charges": "+2/+1", "above_valence_band_eV": 0.44, "below_conduction_band_eV": 7.26}, {"charges": "+1/0", "above_valence_band_eV": 1.29, "below_conduction_band_eV": 6.41}], "formation_energy_with_fermi_level_at_valence_band_top_eV": {"+2": -0.23, "+1": 0.2, "0": 1.5}, "formation_energy_with_fermi_level_in_mid_gap_eV": 1.5, "growth_for_these_energies": {"favours_the_defect": "most", "chemical_potentials_from_elements_at_0_K_eV": {"S": 0.0, "O": -2.03}, "in_equilibrium_with": ["H₂ gas at 1000 K and 1 bar", "elemental S", "solid CaP₂O₆"]}, "unpaired_electrons": {"+2": 0, "+1": 1, "0": 0}, "capture_of_a_carrier": {"charge_before": 1, "captures": "electron", "zero_phonon_line_eV": 6.41, "relaxation_energy_eV": 1.2, "mean_phonon_energy_meV": 100, "huang_rhys_factor": 12.0, "classical_barrier_to_nonradiative_capture_eV": 5.63, "emission_peak_if_radiative_eV": 5.2, "emission_width_at_300_K_eV": 0.83}}, "structure": {"cell": {"a": 7.355, "b": 8.094, "c": 9.81, "beta": 100.97}, "sites": [["Ca", "4a", 0, 0, 0], ["H", "8f", 0.2138, 0.293, 0.1509], ["P", "8f", 0.1643, 0.3849, 0.6907], ["O", "4e", 0, 0.5252, 0.25], ["O", "8f", 0.0918, 0.24, 0.6049], ["O", "8f", 0.1949, 0.1728, 0.174], ["O", "8f", 0.2433, 0.0206, 0.8755]], "relaxed_in": "r²SCAN", "starting_structure": "a calculated one from the Materials Project"}, "ground_state": {"method": "r²SCAN", "program": "our DFT code", "energy_above_hull_meV_per_atom": 0, "magnetic_order": "none"}, "notes_on_the_results": {"notes": ["Charges from +2 to −2 were calculated, in a supercell of 96 atoms whose images lie 10.9 Å apart. There, at one mean-value k-point, away from Γ, VASP relaxed 19 defect structures with PBEsol, and then, with r²SCAN, the best at each charge that the defect held. A relaxation stops, often at its first step in the second functional, once it is predicted to gain under 4 meV more in the first or 8 meV in the second, and that gain is counted. One that runs out of steps may have up to 50 meV left. The size correction (after Kumagai and Oba) uses a static permittivity of 5.0 to 7.0 by axis. Of three sites it is on the one that is lowest at a charge of 0, by 0.11 and 0.30 eV in PBEsol. Its other charges were started only there, and on another site its levels may differ. Of the four sites that O has, only three were calculated.", "Aligned by the mean electrostatic potential, HSE06's valence-band top lies 0.83 eV below r²SCAN's, and its conduction-band bottom 0.35 eV above r²SCAN's, whose gap is 6.52 eV with the supercell's settings. Unless it is said below, a deep level stays put while those edges move, so its depth changes by that edge's shift.", "At a charge of 0, it has 2 P at 2.07 Å, where O had 2 P at 1.61 Å, and lies 0.5 Å off the site. At a charge of +1, with one unpaired electron and 68% of the atoms' spin on one S, it has 2 P at 2.14 Å, where O had 2 P at 1.61 Å, and lies 0.6 Å off the site. At a charge of +2, it has 1 O at 1.79 Å and 1 P at 2.07 Å, where O had 2 P at 1.61 Å (of which 1 P is now 2.21 Å away), and lies 0.7 Å off the site, and one O atom has moved 0.7 Å towards the defect's site. At a charge of −2, it has 1 H at 1.95 Å and 1 P at 1.95 Å, where O had 2 P at 1.61 Å (of which 1 P is now 3.55 Å away), and lies 1.0 Å off the site, and one P atom has moved 1.5 Å away from the defect's site.", "At a charge of +1 the defect can capture an electron from the conduction-band bottom, which frees 6.41 eV. The atoms then move, by 2.9 amu^½ Å in mass-weighted distance, and give 1.20 eV to phonons, so the emission peaks at 5.20 eV. Of that relaxation, 0.47 eV is the correction for the cell's size, mostly for the ions' polarisation beyond it. The motion and its forces are only those within the cell. By the forces that set off that motion, the phonons' mean energy is 100 meV, and so the Huang–Rhys factor is 12. That makes the band 0.82 eV wide at half its height in the cold, and 0.83 eV at 300 K. The two states' parabolas cross 5.6 eV up, which is the classical barrier to capture without light. Any error in HSE06's gap passes into these energies. Stiff modes rule the phonons' mean energy, so the Huang–Rhys factor is a lower bound. The electron is taken from its band's edge, though by this method it first traps itself in this crystal, by 1.49 eV, which would lower the zero-phonon line by as much. In our tests in GaN, this method's emission peaks were 0.15 to 0.9 eV too low.", "At a charge of −2, but for the move of the conduction-band bottom to HSE06's, electrons are bound hardly more deeply than in the perfect crystal, if at all, and may lie on the host. So that charge isn't counted. Whether a charge more negative than 0 is stable isn't known, since that turns on an energy that this method can't give.", "These numbers aren't settled, and are only for information. With the Fermi level at the valence-band top, the formation energy came out at 8.19 eV at a charge of −1 and 13.52 eV at −2. Counted from the valence-band top, the runs put the level (0/−2) at 6.01 eV.", "H₂ and O₂ are taken as no richer than at 1000 K and 1 bar, and all else is at 0 K. With the Fermi level less than 0.12 eV above the valence-band top its energy is below zero, so it would form until it had pushed the Fermi level back.", "The level (+2/+1) lies inside r²SCAN's own valence band, and would leave the gap if it moved with that edge to HSE06's. By this method, the last hole at a charge of +2 and +1 is bound hardly more deeply, if at all, than one that traps itself in the perfect crystal, which gains 1.43 eV with its self-interaction avoided. So it may belong or pass to the host, and those charges may not be stable. An electron that might trap itself beside it wasn't sought. Only the nearest neighbours are listed, so longer bonds may be left out. HSE06 often makes so wide a gap too narrow, by a few tenths of an eV or, in the widest, by over 2 eV, so levels may lie further from one edge or both than is given, and one just inside the true gap may be missed. The edges' error also passes into the formation energies of charged states, and of those with a shallow or localised carrier."], "on_the_method": {"known_error": "This sort of defect wasn't checked systematically, but donors' levels deeper than 0.1 eV were 0.4 eV from measured ones on average, and anion vacancies' 0.6 eV; formation energies were 0.5 eV off for Schottky and Frenkel pairs, nearly all in halides, and a like calculation of neutral oxygen vacancies was 0.8 eV off."}}, "run_times": {"this_property": ["Our DFT code, r²SCAN single point (24 atoms, 30 k-points): 14 s on 4 vCPUs (AMD EPYC).", "Our DFT code, HSE06 single point with band energies (24 atoms, 18 k-points, bands at 1 k-point): 42 s on 16 vCPUs (AMD EPYC).", "Our DFT code, r²SCAN single point with band energies (24 atoms, 75 k-points, bands at 4 k-points): 4 s on 16 vCPUs (AMD EPYC).", "Our DFT code, r²SCAN DFPT Γ-point phonons, permittivity and Born charges with their ground state (24 atoms, 30 k-points, further k-points of its own for the field's response): 35 s on 16 vCPUs (AMD EPYC).", "pydefect, finite-size charge corrections, 18 runs: 2 to 4 s each on 4 vCPUs, summing to 48 s.", "Its runs, timed or not, include those on the perfect crystal, and any on an element, but not those behind its hull of competing phases."]}}